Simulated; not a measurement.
{"formula": "Y2RuIn3", "space_group": "P6_3/mmc", "property": "Mössbauer parameters", "of": {"nucleus": "99Ru"}, "method": {"name": "r²SCAN", "program": "dft", "known_error": "In our tests its isomer shifts missed 11 measured ones by 0.06 mm/s on average, of a range of 1.9."}, "notes": ["The parameters are for atoms at rest. Velocities are for the γ ray of 89.4 keV. The coupling is eQVzz, for the excited level's tabulated quadrupole moment Q of +231 mb (Stone, IAEA, INDC(NDS)-0833, 2021).", "The isomer shift is against Ru metal, from the density at the nucleus by a straight line that is fitted to the measured shifts of 11 sites. Four of those are complex ions, which we calculated in salts of our own choice. We haven't compared this nucleus's calculated couplings with measured ones.", "Spin–orbit coupling is left out, which can move the gradients at and beside In. In our tests it moved some heavy elements' by next to nothing, and Bi's in Bi₂Se₃ by over half."], "values": {"sites": {"Ru": {"isomer_shift_mm_per_s": -0.57, "quadrupole_coupling_mm_per_s": 0.1, "Vzz_1e21_V_per_m2": 1.29, "asymmetry": 0, "Vzz_axis": "along c"}}}, "structure": {"cell": {"a": 5.823, "c": 9.178}, "sites": [["Y", "4f", "1/3", "2/3", 0.0527], ["Ru", "2a", 0, 0, 0], ["In", "6h", 0.8349, 0.6698, 0.25]], "relaxed_in": "r²SCAN", "starting_structure": "a calculated one from the Alexandria database"}, "ground_state": {"method": "r²SCAN", "program": "dft", "energy_above_hull_meV_per_atom": 52, "magnetic_order": "none"}, "notes_on_the_results": {"notes": ["By Löwdin's projections, Ru's d orbitals hold 7.51 electrons, and dxy + dx²−y² − (dxz + dyz)/2 − dz² is +0.06, with z along the axis of Vzz. These counts move charge from anions to cations, so they compare only between sites with like neighbours, and to about 0.03 electron. A positive imbalance makes Vzz more positive, but uneven p orbitals, which aren't counted, often outweigh it."]}, "run_times": {"this_property": ["r²SCAN single point with electric field gradients (12 atoms, 847 k-points): 9 s on 16 vCPUs (AMD EPYC).", "r²SCAN single point with electric field gradients (12 atoms, 486 k-points): 24 s on 4 vCPUs (AMD EPYC).", "r²SCAN single point (12 atoms, 486 k-points): 34 s on 4 vCPUs (AMD EPYC).", "Together these used 6.3 vCPU-minutes."]}}